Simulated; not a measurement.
{"formula": "Sr2HgF8", "space_group": "Immm", "property": "relaxed structure and formation energy", "method": {"name": "r²SCAN", "program": "our DFT code", "known_error": "On oxides and halides in our tests, it missed measured formation enthalpies by 0.07 eV per atom and volumes by 1% on average. Its competing phases and elements may have used any of our builds. Put on one zero, their energies agreed within 0.13 meV per atom in nine of ten, but about one magnetic run in fifty ended in another state."}, "notes": ["A learned potential took the relaxation's first steps, and DFT finished it. No distortion of lower symmetry was looked for, except any that an order of spins or orbitals brings, so the crystal may be unstable against one.", "The values with spin–orbit coupling rest on a further run, with no atom moved. All the others leave it out. In our tests on six compounds, our DFT code and VASP differed by 0.01 eV per atom on average in the coupling's effect on the formation energy.", "The hull is built from a list of measured and predicted phases of these elements, in the same method. Most of those were relaxed by a learned potential and then loosely by DFT, which in a few left the potential's cell as it was.", "A label such as F1 counts that element's sites, in the structure's order.", "The formation energy is relative to fcc Sr (ferromagnetic in r²SCAN, unlike the real metal; the moments lower that metal by about 8 meV per Sr atom), solid Hg and F₂ molecules.", "Our list of phases has no other structure of this formula, so none was compared.", "Its two gaps alone don't show whether spin–orbit coupling has inverted the bands."], "caution": "Some of these results are doubtful; see the notes after them.", "values": {"formation_energy_eV_per_atom": -2.757, "energy_above_hull_meV_per_atom": 41, "cohesive_energy_eV_per_atom": 3.76, "band_gap_eV": 0.0, "states_at_fermi_level_per_eV_per_atom": 0.55, "unenhanced_sommerfeld_coefficient_mJ_per_K2_per_mol_of_atoms": 1.3, "density_g_per_cm3": 5.99, "volume_Å3_per_atom": 13.29, "magnetic_order": "none", "formation_energy_with_spin_orbit_eV_per_atom": -2.768, "band_gap_with_spin_orbit_eV": 0.1, "dimensions_of_bonding": 3, "is_polar": false, "nearest_neighbours_Å": {"Hg–F": 2.0, "F–F": 2.39, "Sr–F": 2.46}, "neighbours": {"Sr": "12 F at 2.46 to 2.97 Å [SrF₁₂ anticuboctahedron]", "Hg": "8 F (4 at 2.00 and 4 at 2.57 Å) [HgF₄ square, angles 81 to 99°]", "F1": "2 Sr at 2.46 Å and 2 Hg at 2.57 Å", "F2": "2 F at 2.39 Å and 4 Sr (2 at 2.61 and 2 at 2.75 Å)", "F3": "1 Hg at 2.00 Å and 3 Sr (2 at 2.64 and 1 at 2.97 Å)"}, "lowest_mixture_of_other_formulas": [{"formula": "SrF2", "space_group": "Fm-3m", "share_of_atoms": 0.545, "formation_energy_eV_per_atom": -4.24, "structure_is_from": "the Materials Project"}, {"formula": "HgF4", "space_group": "P2_1/c", "share_of_atoms": 0.455, "formation_energy_eV_per_atom": -1.067, "structure_is_from": "our own calculations"}], "energy_above_that_mixture_meV_per_atom": 41}, "structure": {"cell": {"a": 4.393, "b": 5.325, "c": 12.498}, "sites": [["Sr", "4i", 0, 0, 0.3343], ["Hg", "2a", 0, 0, 0], ["F", "4h", 0, 0.2477, 0.5], ["F", "4j", 0.5, 0, 0.2221], ["F", "8l", 0, 0.2446, 0.1211]], "relaxed_in": "r²SCAN", "before_relaxation": {"source": "a calculated one from the Alexandria database", "space_group": "Immm", "cell": {"a": 4.474, "b": 5.352, "c": 12.93}, "sites": [["Sr", "4i", 0, 0, 0.3323], ["Hg", "2a", 0, 0, 0], ["F", "4h", 0, 0.2423, 0.5], ["F", "4j", 0.5, 0, 0.2216], ["F", "8l", 0, 0.2483, 0.1239]]}}, "notes_on_the_results": {"notes": ["The states at the Fermi level are averaged over about 0.1 eV. Its bands overlap so little that this average may be what gives it most of them, so they and the Sommerfeld coefficient are only rough.", "Through its 12 F, Sr shares faces with 6 Sr, edges with 1 Sr and 5 Hg, and corners with 2 Sr. Through its 8 F, Hg shares edges with 10 Sr and 2 Hg.", "No lower state came from starting with parallel or opposed spins. The first, coarse run had moments, which died in the relaxation.", "Any gap is under 0.05 eV, as the valence and conduction bands touch or nearly do.", "By the formula's charges, there are holes on its Hg or its anions, which r²SCAN may spread too far. So the real crystal may have moments or a gap, as most other salts with such holes do in our calculations."]}, "run_times": {"relaxation_and_ground_state": ["The learned potential PET-MAD, first guess at the structure, which DFT may not use (11 atoms): 20 s on 4 vCPUs (Intel Xeon).", "Our DFT code, r²SCAN single point, 9 runs (11 atoms): from 13 s (200 k-points, light settings) to 36 s (576 k-points) on 4 vCPUs (Intel Xeon), summing to 3.1 min.", "Our DFT code, r²SCAN single point, 4 runs (22 atoms, spin-polarised, light settings): from 18 s (100 k-points) to 31 s (120 k-points) on 16 vCPUs (Intel Xeon), summing to 97 s.", "Our DFT code, r²SCAN relaxation, 2 runs (11 atoms, 240 k-points, spin-polarised): 21 s (8 steps) and 36 s (10 steps) on 16 vCPUs (Intel Xeon).", "Our DFT code, r²SCAN single point with band energies (11 atoms, 320 k-points, bands at 250 k-points): 15 s on 16 vCPUs (Intel Xeon).", "Our DFT code, r²SCAN single point with density of states (11 atoms, 144 k-points, 1,152-point k-mesh for the density of states): 10 s on 16 vCPUs (Intel Xeon).", "Our DFT code, r²SCAN+SOC single point with density of states (11 atoms, 144 k-points, 1,152-point k-mesh for the density of states): 2.0 min on 16 vCPUs (Intel Xeon).", "Our DFT code, r²SCAN+SOC single point with band energies, 2 runs (11 atoms, 144 k-points): 10 s (bands at 12 k-points) and 20 s (with a search for the band edges over many further k-points) on 16 vCPUs (Intel Xeon).", "Together these used 1.7 vCPU-hours."]}}